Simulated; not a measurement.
{"formula": "C7H11NNiO8", "space_group": "P-1", "property": "Bader charges", "method": {"name": "r²SCAN+U+rVV10 (U = 2.4 eV on Ni), with Bader's analysis of the density", "program": "our DFT code", "known_error": "In our tests on over 100 crystals, our DFT code's and VASP's mean charges of an element differed by 0.01 e in the median, and by about 0.3 e at most, in perchlorates, where our DFT code's match a calculation with all the electrons."}, "notes": ["Sites are numbered by element in the order of the structure's list, and are given only where an element's atoms differ by 0.05 e or more.", "A Bader charge is not an oxidation state: in a salt it's usually smaller, and in an alloy it also counts how the atoms share the space.", "Our own script averages the atoms' charges, and gives any maximum of the density on a bond between two like atoms of a non-metal or metalloid to those atoms.", "The remaining notes are on the crystal's structure and ground state.", "In our tests on oxides of divalent Mn or Ni, the gap in r²SCAN with a U was mostly too narrow, by up to 1.8 eV.", "r²SCAN+U+rVV10 can choose the wrong magnetic order, or give one to a crystal that really has none."], "caution": "The crystal's structure or ground state is in some doubt; see the notes after the results.", "structure": {"cell": {"a": 5.2, "b": 7.951, "c": 12.726, "alpha": 100.19, "beta": 94.93, "gamma": 104.5}, "sites": [["N", "2i", 0.0109, 0.2454, 0.0863], ["H", "2i", 0.1054, 0.1433, 0.4376], ["H", "2i", 0.1847, 0.1348, 0.8365], ["H", "2i", 0.1829, 0.0392, 0.6447], ["H", "2i", 0.2549, 0.4094, 0.8796], ["H", "2i", 0.3229, 0.6004, 0.6242], ["H", "2i", 0.2993, 0.7001, 1.0011], ["H", "2i", 0.3285, 0.2941, 0.5107], ["H", "2i", 0.3145, 0.8854, 0.6636], ["H", "2i", 0.207, 0.5602, 0.5039], ["H", "2i", 0.393, 0.4993, 0.3136], ["H", "2i", 0.4102, 0.0597, 0.8887], ["Ni", "1a", 0, 0, 0], ["Ni", "1f", 0.5, 0, 0.5], ["C", "2i", 0.0736, 0.5671, 0.2271], ["C", "2i", 0.1053, 0.7403, 0.3051], ["C", "2i", 0.1218, 0.4893, 0.8627], ["C", "2i", 0.1468, 0.6509, 0.9311], ["C", "2i", 0.2016, 0.2994, 0.1725], ["C", "2i", 0.2389, 0.4588, 0.2445], ["C", "2i", 0.3753, 0.177, 0.1848], ["O", "2i", 0.0481, 0.1677, 0.7179], ["O", "2i", 0.2391, 0.5031, 0.563], ["O", "2i", 0.2714, 0.1211, 0.9053], ["O", "2i", 0.2395, 0.9368, 0.6066], ["O", "2i", 0.2989, 0.1797, 0.4615], ["O", "2i", 0.2812, 0.7774, 0.3857], ["O", "2i", 0.3174, 0.0311, 0.1161], ["O", "2i", 0.4315, 0.7738, 0.7418]], "relaxed_in": "r²SCAN+U+rVV10 (U = 2.4 eV on Ni)", "starting_structure": "a measured one from the Crystallography Open Database"}, "values": {"mean_charges_e": {"N": -1.32, "H": 0.49, "Ni": 1.39, "C": 0.66, "O": -1.26}, "charges_of_unlike_sites_e": {"H1": 0.63, "H2": 0.64, "H3": 0.65, "H4": 0.11, "H5": 0.63, "H6": 0.11, "H7": 0.64, "H8": 0.65, "H9": 0.6, "H10": 0.13, "H11": 0.64, "Ni1": 1.35, "Ni2": 1.44, "C1": 0.0, "C2": 1.78, "C3": -0.02, "C4": 0.55, "C5": 0.52, "C6": 0.0, "C7": 1.75, "O1": -1.28, "O2": -1.23, "O3": -1.26, "O4": -1.27, "O5": -1.25, "O6": -1.26, "O7": -1.25, "O8": -1.27}, "mean_basin_volumes_Å3": {"N": 12.6, "H": 2.9, "Ni": 9.0, "C": 8.7, "O": 16.4}}, "ground_state": {"method": "r²SCAN+U+rVV10", "program": "our DFT code", "energy_above_hull_meV_per_atom": 109, "magnetic_order": "ferromagnetic", "kind_of_order_is_decided_in_this_method": false}, "notes_on_the_results": {"notes": ["The remaining notes are on the crystal's structure and ground state.", "Its volume ends 7% smaller than in the measured structure from which it began. The calculation leaves out thermal and zero-point expansion.", "The magnetic order is undecided, since the lowest states are too close to rank with confidence."]}, "run_times": {"this_property": ["Our DFT code, r²SCAN+U+rVV10 single point with Bader charges (56 atoms, 96 k-points, spin-polarised): 2.9 min on 16 vCPUs (Intel Xeon)."]}}